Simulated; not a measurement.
{"formula": "BaScPt2Al", "space_group": "I-4m2", "property": "orbital make-up of the electronic states", "method": {"name": "r²SCAN, with Löwdin's projections of the states", "program": "our DFT code", "known_error": "In our tests on 61 crystals, our DFT code and VASP agreed within 0.05 eV on a centre and 1 point on a share nine times in ten, but another choice of orbitals often changes a share by 10 to 60% of itself, and typically moves a centre by 0.1 eV, or by 0.3 for an early metal's d and 0.7 for a metal's p."}, "notes": ["Our DFT code projects the states on free atoms' orbitals, made orthogonal by Löwdin's method, and our own script averages over energy, so counts and shares are approximate.", "A shell's centre is the mean energy of the middle 80% of its filled states, over all its element's atoms, and its marks are the means around their 10% and 90% points. Its count includes its share of the bonds, so a formally empty shell has one too.", "Energies are from the Fermi level, and states are counted down to −12 eV, or −17 for Ba 5p, Sc 3d and Al 3p. A shell may have gaps between its marks, so its centre is a mean and needn't be a level. Weight in a distant band can pull a mark far out, and the centre too.", "Densities of states are of both spins, and are converged to about 5%, except beside narrow peaks and in dips. Those at the Fermi level are averaged over about 0.1 eV, so beside a steep edge they take in its tail.", "The rest of the states lies in shells that aren't named, such as most elements' outer s, or in no orbital, as between the atoms. Most metals' empty p shells aren't projected on, so their neighbours' counts and shares take in part of that weight.", "The empty d shell of Ba is projected on for the shares, and not for the counts.", "The d shells of Ba and Sc are wide enough to take in part of the neighbours' states, so their weight in the filled states and at the Fermi level can be too high.", "These states are calculated without spin–orbit coupling, which would split Ba 5p and Pt 5d."], "values": {"filled_shells": {"Ba 5p": {"electrons_per_atom": 5.9, "centre_eV": -13.47, "lower_mark_eV": -13.6, "upper_mark_eV": -12.6}, "Sc 3d": {"electrons_per_atom": 1.8, "centre_eV": -2.9, "lower_mark_eV": -5.1, "upper_mark_eV": -0.3}, "Pt 5d": {"electrons_per_atom": 9.1, "centre_eV": -3.69, "lower_mark_eV": -4.5, "upper_mark_eV": -2.8}, "Al 3p": {"electrons_per_atom": 2.3, "centre_eV": -3.17, "lower_mark_eV": -5.6, "upper_mark_eV": -0.3}}, "states_at_the_fermi_level_per_eV_per_atom": 0.69, "mean_states_per_eV_per_atom_in_ranges_from_the_fermi_level": {"−1.5 to 0 eV": 0.4, "−0.3 to 0 eV": 0.62, "0 to 0.3 eV": 0.72, "0 to 1.5 eV": 0.74}, "shares_at_the_fermi_level_percent": {"Sc 3d": 24, "Al 3p": 22, "Ba 5d": 19, "Pt 5d": 12, "the rest": 23}, "states_at_the_fermi_level_per_eV_per_atom_of_its_element": {"Ba 5d": 0.66, "Sc 3d": 0.82, "Pt 5d": 0.21, "Al 3p": 0.75}}, "structure": {"cell": {"a": 4.338, "c": 11.98}, "sites": [["Ba", "2a", 0, 0, 0], ["Sc", "2c", 0, 0.5, 0.25], ["Pt", "4e", 0, 0, 0.3776], ["Al", "2d", 0, 0.5, 0.75]], "relaxed_in": "r²SCAN", "starting_structure": "a calculated one from the Alexandria database"}, "ground_state": {"method": "r²SCAN", "program": "our DFT code", "energy_above_hull_meV_per_atom": 80, "magnetic_order": "none"}, "notes_on_the_results": {"notes": ["Within 1.5 eV of the Fermi level the density of states, per eV and atom and averaged over about 0.1 eV, is highest (1.00) at +0.35 eV. Within 1.5 eV of the Fermi level it is lowest (0.21) at −1.00 eV."]}, "run_times": {"this_property": ["Our DFT code, r²SCAN single point with density of states, 2 runs (5 atoms, 9×9×9 k-mesh, 16×16×16 k-mesh for the density of states): 60 to 63 s each on 4 vCPUs (AMD EPYC).", "Of these, the runs added for the analysis of the shells (methods run: r²SCAN) used 4.0 vCPU-minutes.", "Of these, the runs added for the analysis of the Fermi level (methods run: r²SCAN) used 4.2 vCPU-minutes.", "A calculation may also rest on runs that weren't added for it."]}}